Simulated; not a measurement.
{"film": "amorphous In–Zn oxide (In:Zn = 1:5)", "defect": "an added O₂ molecule", "method": "Plane-wave PAW DFT in our DFT code, at the one k-point (¼, ¼, ¼) and at the film's own fixed lattice. r²SCAN found the structures, with the middle of a smooth cutoff at 330 eV in the searches and then at 540 eV. HSE06, DD-PBE0 and HISS are single points at those structures, at 510 eV. DD-PBE0 has 1/ε∞ = 0.253 of exact exchange, by the film's calculated ε∞, and HISS is a double range-separated hybrid. An even number of electrons was relaxed without spin, and then tested for a lower magnetic state in r²SCAN, but not in the hybrids. \"HSE06, relaxed\" is no single point, but has each structure converged again in HSE06. At each charge DFT relaxed starting structures about the site. Where a first round of those gave a form of the wanted sort, with an even number of electrons, a learned potential proposed more. The lowest form of that sort was taken, which needn't be the lowest in the cell. Where hops were searched, it then settled, step by step, into any lower minimum that it reaches with its charge kept, either over less than 0.2 eV or, if that minimum is no hop away, by a way no higher than its lowest hop. The film wasn't annealed about it. The two added O stay bonded: as a molecule at 0, a superoxide at −1 and a peroxide at −2. Unlike other even forms, the molecule was relaxed with spin, as a triplet, and has to keep at least 1.4 of its spin of 2 on its own atoms. Two separate added O may lie lower, and so may the charge −4, as two oxide ions. The first starts lay within about 3.5 Å of the chosen O, and were followed wherever they relaxed to. No dispersion correction was added, which would lower a molecule's energy in the film. Its turning and rattling are treated as harmonic vibrations, which is crude in a wide void. A hop moves the defect by over 1.5 Å, or changes which anions are bonded to each other. It keeps its charge all the way, and in r²SCAN has a barrier back of at least 0.15 eV. Ways on which the charge leaves for a band weren't aimed at, and don't count. A hop may only cross the void that it's in, and leaving that can take several times as much, so the lowest doesn't show how mobile it is. It starts beside its cell's widest void, so the barriers to leaving that are probably higher than those between narrower places. Only the triplet's moves to other voids were aimed at, and at most sites only to those in which the molecule has at least 1.6 of its spin. That shuts out narrow voids, and any where it shares its spin with the film's O. A way counts if it keeps 1.4 at every minimum, though it may have less at a saddle. Splitting, or bonding to the film's O as a singlet, may be easier. A hop's barrier is r²SCAN's highest saddle over the start, with no zero-point energy or correction for images. Where it has several, those within 0.1 eV of that one were tested too, and some lower ones, as where its prefactor is large. Its rate adds the waiting time over any of them that lengthens the wait by a quarter or more in some method. An untested one may still be the slowest. A rate is along that one way, and counts no time in any minimum but the start. A hop's end may fall further. A single hop may be undone, so these aren't the activation energies of diffusion. Rates are from harmonic transition-state theory with quantum modes and no thermal expansion, times Skodje and Truhlar's tunnelling factor for a parabolic barrier. A prefactor is one saddle's rate divided by exp(−barrier/kT), so it includes the zero-point energy, which the barrier leaves out. Every method's rate has r²SCAN's prefactor, in which any other mode within 15 cm⁻¹ of zero counts as 15. A hop is a site's lowest of its sort in r²SCAN, even where the defect would sooner ionise. A site has no value where none of that sort was converged, and may have none where its search suggests a lower one, so those that have one needn't be typical. Nor has it one in a method in which the hop is shallow, with a filled level at its start or a counted saddle over the conduction edge or within 0.3 eV of it. Of a site's hops that end with the same sort of bonds among anions, only the lowest counts, and none does where a lower way was left unjoined. Two sites that lead to one form and hop count once. Each quantity is over the sites that have it in all the methods shown, if there are at least four, and a method that lacks over a fifth of its sites isn't shown. Any groups are by the metals about the defect's anion at the start.", "film's_making": "The film is modelled by 6 cubic, periodic and stoichiometric cells of 150 atoms, with no surface and no hydrogen of their own. A learned potential cooled each from a melt, at 30 K/ps from 1,900 to 700 K, at no pressure. Most compositions were cooled more slowly, but those like this one then tend to crystallise. 2 more of this film's cells were dropped for beginning to crystallise. r²SCAN relaxed the cells to zero pressure, though a cube keeps a shear stress of about 1 GPa, and aged them: it put a vacancy (neutral, and +2) or a proton at each O, or a hydride beside each metal atom, relaxed, undid that and relaxed again, and kept any form that was over 0.04 eV lower with no O–O or metal–metal bond. A wider search can still find lower ones. A sputtered or ALD film isn't made so, and its structure may differ.", "known_errors": {"hops": "At 14 sites of seven such defects in two compositions, r²SCAN's search was repeated with about twice the starts and paths. Two, of F and Cl in an O's place, found lower starts and hadn't ended. Of the others' 14 lowest barriers, eight stayed within 0.05 eV, and six fell, by 3 to 23%, so a lower hop is often missed. Converged again in cells four times as large, in r²SCAN at the lower cutoff, 13 barriers moved by 0.06 eV (root mean square; 4% of their mean), and one of them by about 20%. Another, which moves 26 atoms, didn't converge there. At the same structures, 94 r²SCAN barriers, none of them O₂'s, differed in VASP by 0.05 eV (root mean square; 4% of their mean), and the oxide ion's by 9%. Against the RPA at the same structures, 131 barriers of F, Cl, N₂ and the oxide ion differed by 8% in r²SCAN, 4% in HSE06, 5% in DD-PBE0 and 14% in HISS (root mean squares, over their mean of 1.3 eV). These defects' prefactors weren't tested, and nor was the harmonic approximation."}, "lab_check": {"hops": "We know of no measured barrier or rate that is surely this defect's, so these values are unchecked."}, "density_g/cm³": 5.92, "sites": "6 in 6 cells, each an O that was chosen beside its cell's widest void", "sites_at_which_a_hop_was_found,_by_charge": {"0": 2}}